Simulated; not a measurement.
{"fragment": "TaH", "formula": "TaH", "face": "TaSi₂(10-12)", "about": "Part of a network of reactions for the thermal atomic layer deposition of TaSi2 on itself. The slab was cut from the crystal at rev-vdW-DF2's lattice (a = 4.800, c = 6.586 Å), and is 7.6 Å thick, with its lowest 52% of atoms held and Si outermost. In rev-vdW-DF2 it had the lowest surface energy of 24 endings of 6 low-index faces that aren't polar, each in its smallest cell, at chemical potentials midway between those of the film's equilibria with its two neighbouring solids. In rev-vdW-DF2's tests of this slab with Cl, CO and an adatom, a finer k-mesh than the energies' moved an energy of adsorption by up to 0.009 eV (0.6%), a wider cell (where the site was the same) by 0.01 eV (0.7%), and more held layers by 0.06 eV (3.8%), where the percentages are of those energies' mean size.", "method": "Plane-wave PAW DFT. rev-vdW-DF2 made the structures and vibrations, from starts that learned potentials proposed, and r²SCAN+rVV10, optB88-vdW and RPBE are single points on those structures. optB88-vdW is close kin to rev-vdW-DF2, so their agreement shows little, and RPBE has no dispersion, so it binds large fragments too weakly. A star marks what is adsorbed. Each fragment is alone in its cell on a clean face, where a film that grows is crowded and rough. Energies are electronic, with no zero-point energy unless they say so. The slab is Ta27Si60, with its lowest 45 atoms held, in a cell of 1.53 nm² by 22.5 Å, with a dipole correction. Its k-mesh is 2×2 shifted for structures and 3×3 shifted for energies, which are extrapolated from a Gaussian smearing of 0.2 eV. Each energy had a search for lower electronic states. rev-vdW-DF2's also tested for a magnet, and the other methods have spin only where it found one. Free molecules and solids were relaxed in rev-vdW-DF2 too, in cells and meshes of their own, and each method has one cutoff for them and the slab. Atoms count as bonded within 1.22 times the sum of their covalent radii plus 0.1 Å, and hollows of different stacking aren't told apart. Wavenumbers are with the slab held still, so by the reduced mass the stretch of a bond to one of its atoms is too low, by up to about half where that atom is much the lighter.", "search": "The learned potential PET-MAD relaxed 32 starts, which were made by docking it at random sites. It then tried 16 changes to the lowest. Another learned potential relaxed 48 more starts. DFT relaxed 3 of the proposed structures.", "known_errors": ["Against 9 binding energies of H, O and small molecules on Ru, Rh and Ir, derived from measurements, the mean absolute error was 0.33 eV (29% of the mean size) in rev-vdW-DF2, 0.49 (43%) in r²SCAN+rVV10, 0.33 (29%) in optB88-vdW and 0.29 (25%) in RPBE. In rev-vdW-DF2, all of them were too strong. RPBE's error is mostly that of NH₃ and two alkanes, which it binds too weakly or not at all. In rev-vdW-DF2, 7 differences between them of over 0.2 eV (0.61 on average) were 25% off, and 100% had the right sign. So rev-vdW-DF2 missed our pass mark (0.2 eV and 25%, with differences under 50% off and 85% right in sign). Trends between faces are barely tested. No measured case had a halogen, a precursor or a large ligand, or was on Mo or a compound.", "In all 26 whole reactions that were checked against tabulated enthalpies (of metal halides, carbonyls and RuO₄), all four methods put the way from the gaseous precursor to the film too far uphill, by a mean 1.6 to 1.9 eV a molecule (47% to 57% of the mean size). Their spread doesn't show this error, and how it's shared among the steps is unknown.", "A random 75 early fragments were searched again, about three times as hard and from another seed. In rev-vdW-DF2 that found a state over 0.1 eV lower (3% of a mean formation energy) in 6 of them, by at most 0.8 eV. The larger ones among them had had about 50 to 65 starts on PET-MAD, where later ones have 112."], "formation_energy_eV": {"reaction": "Ta(solid) + 0.5 H2(g) → TaH*", "rev-vdW-DF2": 0.32, "r²SCAN+rVV10": 0.21, "optB88-vdW": 0.33, "RPBE": 0.41, "range": "0.20 eV, 63% of their mean size (0.12 eV without RPBE)", "signs": "agree"}, "in_rev-vdW-DF2": {"bonded": "Ta to 3 Si and 3 Ta; H to 1 Ta", "bonds_to_the_slab_Å": {"Ta1–Si(s)": [2.5, 2.51, 2.51], "Ta1–Ta(s)": [2.71, 2.99, 3.06], "H2–Ta(s)": [1.91]}, "own_bonds_Å": {"Ta1–H2": 1.94}, "bader_charge_e": 0.22, "bader_charges_e": {"Ta1": 0.73, "H2": -0.51}, "work_function_eV": {"clean": 4.94, "with_it": 4.66}, "d_band_centre_of_the_bonded_atoms_when_clean_eV": 0.61, "largest_move_of_a_slab_atom_Å": 1.32, "wavenumbers_cm-1": "110 134 142 384 1235 1340", "poses_and_their_eV_above_it_on_the_structures_mesh": [["Ta to 3 Si and 3 Ta; H to 1 Ta", 0.0], ["Ta to 5 Si and 2 Ta", 0.1], ["Ta to 5 Si and 2 Ta; H to 1 Ta", 0.12]], "structure_Å": "Ta1 0.00 0.00 0.32; H2 0.56 1.85 0.53; Si(s) 0.40 -0.62 -2.07; Ta(s) -1.94 -1.77 -1.24; Ta(s) 1.30 1.81 -1.23; Ta(s) 2.58 -1.07 -0.73; Si(s) -2.42 0.53 -0.11; Si(s) 0.29 -2.49 0.17"}, "notes_on_the_results": {"doubts": ["It moves an atom of the slab by 1.32 Å, so it doesn't simply lie on the face as that was cut."]}, "run_times": ["a search for a fragment's poses with the learned potential PET-MAD (89 atoms): 155 s on 16 vCPUs (AMD EPYC).", "relaxations with a learned potential, and not DFT (89 atoms): 7 s on one shared H100.", "rev-vdW-DF2 relaxation of a slab, 4 runs (87 to 89 atoms): 36 to 557 s each on 16 vCPUs (AMD EPYC, Intel Xeon).", "rev-vdW-DF2 single point on a slab, with a search for lower electronic states, 3 runs (87 to 89 atoms): 24 to 413 s each on 16 vCPUs (AMD EPYC, Intel Xeon).", "r²SCAN+rVV10 single point on a slab, with a search for lower electronic states, 2 runs (87 to 89 atoms): 109 to 155 s each on 16 vCPUs (AMD EPYC).", "optB88-vdW single point on a slab, with a search for lower electronic states, 2 runs (87 to 89 atoms): 45 to 117 s each on 16 vCPUs (AMD EPYC, Intel Xeon).", "RPBE single point on a slab, with a search for lower electronic states, 2 runs (87 to 89 atoms): 39 to 59 s each on 16 vCPUs (AMD EPYC).", "rev-vdW-DF2 force constants of an adsorbate by finite differences in the DFT code (89 atoms): 299 s on 16 vCPUs (AMD EPYC)."]}